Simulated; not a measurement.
{"formula": "C12H12F5NO4Ti", "space_group": "P-1", "property": "effective masses", "method": {"name": "r²SCAN+rVV10 without spin–orbit coupling or phonons, as the bare bands' conductivity masses, averaged over each edge's carriers at 300 K", "program": "The DFT code and BoltzTraP2 26.3.1"}, "notes": ["A carrier's mass is the harmonic mean over directions.", "The distance to the next band is the least at one k-point, among the states within 0.1 eV of the edge.", "A density-of-states mass gives the effective density of states at 300 K, and can lie under the conductivity mass where a band isn't parabolic.", "Values are capped at 50 mₑ. A heavier mass is only rough, and the interpolation's noise can make it far too light.", "The remaining notes are on the crystal's structure and ground state.", "In a crystal of molecules, the gap in r²SCAN+rVV10 was typically 35 to 45% narrower than by G₀W₀ in our tests."], "structure": {"cell": {"a": 7.037, "b": 6.953, "c": 13.775, "alpha": 103.59, "beta": 93.73, "gamma": 100.2}, "sites": [["N", "2i", 0.2253, 0.1121, 0.3425], ["H", "2i", 0.0306, 0.3096, 0.3604], ["H", "2i", 0.0574, 0.9173, 0.6081], ["H", "2i", 0.049, -0.0001, 0.2013], ["H", "2i", 0.0569, 0.3897, 0.5414], ["H", "2i", 0.092, 0.3634, 0.2219], ["H", "2i", 0.1762, 0.1905, 0.5477], ["H", "2i", 0.1636, 0.7912, 0.3187], ["H", "2i", 0.2266, 0.9332, 0.4454], ["H", "2i", 0.2638, 0.2949, 0.1396], ["H", "2i", 0.3016, 0.009, 0.1993], ["H", "2i", 0.4855, 0.183, 0.5945], ["H", "2i", 0.4967, 0.1337, 0.7145], ["Ti", "2i", 0.4918, 0.6491, 0.6128], ["C", "2i", 0.0734, 0.1978, 0.3964], ["C", "2i", 0.1555, 0.2993, 0.5039], ["C", "2i", 0.193, 0.0893, 0.2334], ["C", "2i", 0.2239, 0.3001, 0.2155], ["C", "2i", 0.2109, 0.4326, 0.9184], ["C", "2i", 0.2217, 0.4252, 0.8175], ["C", "2i", 0.2441, 0.6174, 0.9887], ["C", "2i", 0.2584, 0.9252, 0.3683], ["C", "2i", 0.2642, 0.5995, 0.7819], ["C", "2i", 0.2856, 0.793, 0.9564], ["C", "2i", 0.2977, 0.7833, 0.8556], ["C", "2i", 0.4718, 0.9196, 0.3628], ["O", "2i", 0.2639, 0.5913, 0.686], ["O", "2i", 0.3386, 0.4239, 0.5022], ["O", "2i", 0.3728, 0.4252, 0.2874], ["O", "2i", 0.4226, 0.8823, 0.5949], ["F", "2i", 0.164, 0.2627, 0.9485], ["F", "2i", 0.1857, 0.2448, 0.7507], ["F", "2i", 0.2334, 0.627, 0.0864], ["F", "2i", 0.3125, 0.9717, 0.0232], ["F", "2i", 0.34, 0.9558, 0.8269]], "relaxed_in": "r²SCAN+rVV10", "starting_structure": "a measured one from the Crystallography Open Database"}, "values": {"electron_mass_mₑ": "over 50", "electron_masses_by_direction_mₑ": {"at 8° from [011]": "over 50", "at 19° from the normal to the bc plane": "over 50", "at 23° from b": "over 50"}, "electron_density_of_states_mass_mₑ": 19, "effective_density_of_conduction_states_at_300_K_per_cm3": 2e+21, "conduction_bottom_at": "Γ", "distance_to_the_next_conduction_band_eV": 0.14, "hole_mass_mₑ": 22, "hole_masses_by_direction_mₑ": {"at 4° from a": 9.9, "at 6° from c": 37, "at 6° from the normal to the ac plane": "over 50"}, "hole_density_of_states_mass_mₑ": 10, "effective_density_of_valence_states_at_300_K_per_cm3": 8.5e+20, "valence_top_at": "Γ", "distance_to_the_next_valence_band_eV": 0.02}, "ground_state": {"method": "r²SCAN+rVV10", "program": "dft", "energy_above_hull_meV_per_atom": 385, "magnetic_order": "none"}, "notes_on_the_results": {"notes": ["Electrons, whose edge lies at Γ: 170 mₑ at 8° from [011], 270 at 19° from the normal to the bc plane and 380 at 23° from b, with a harmonic mean of 240. Their density-of-states mass, with all bands and valleys, is 18.6 mₑ. At the edge's own wavevector, the next band lies 0.19 eV higher. Among the states within 0.1 eV of the edge, that vertical distance falls to about 0.14 eV.", "Holes, whose edge lies at Γ: 9.95 mₑ at 4° from a, 36.7 at 6° from c and 120 at 6° from the normal to the ac plane, with a harmonic mean of 22.0. Their density-of-states mass, with all bands and valleys, is 10.5 mₑ. At the edge's own wavevector, the next band lies 0.08 eV lower. Among the states within 0.1 eV of the edge, that vertical distance falls to about 0.02 eV.", "The remaining notes are on the crystal's structure and ground state.", "Its volume ends 5% smaller than in the measured structure from which it began. The calculation leaves out thermal and zero-point expansion."], "on_the_method": {"known_error": "We have no test on crystals of molecules or on bands as narrow as its electrons' and holes', whose masses depend strongly on the functional, and whose real carriers often hop as small polarons."}}, "run_times": {"this_property": ["r²SCAN+rVV10 single point with band energies, 5 runs (70 atoms, 18 k-points): from 6 s (bands at 1 k-point) to 1.9 min (bands at 320 k-points) on 16 vCPUs, summing to 4.9 min.", "BoltzTraP2, band interpolation and Boltzmann transport (70 atoms, 6 bands, 50 irreducible k-points): 4 s on 4 vCPUs (AMD EPYC).", "Together these used 78 vCPU-minutes."]}}